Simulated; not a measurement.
{"formula": "CH3O3PPb", "space_group": "R-3", "property": "effective masses", "method": {"name": "r²SCAN+rVV10 without spin–orbit coupling or phonons, as the bare bands' conductivity masses, averaged over each edge's carriers at 300 K", "program": "The DFT code and BoltzTraP2 26.3.1", "known_error": "In our tests against HSE06 with spin–orbit coupling, r²SCAN's mean masses were 8% off for the electrons of 12 semiconductors and 13% off for the holes of nine, which were mostly too light."}, "notes": ["A carrier's mass is the harmonic mean over directions.", "The distance to the next band is the least at one k-point, among the states within 0.1 eV of the edge.", "Spin–orbit coupling on its heavy atoms can change the masses markedly.", "Coordinates of k are in the reciprocal axes of the conventional cell.", "The remaining notes are on the crystal's structure and ground state.", "The gap in r²SCAN+rVV10 is typically 20 to 30% too narrow, by our tests.", "With spin–orbit coupling a gap in r²SCAN+rVV10 is usually too narrow, so it needn't be nearer the real one than the gap without."], "caution": "The crystal's structure or ground state is in some doubt; see the notes after the results.", "structure": {"cell": {"a": 19.504, "c": 6.89}, "sites": [["Pb", "18f", 0.0479, 0.4455, 0.3621], ["H", "18f", 0.0193, 0.1507, 0.3415], ["H", "18f", 0.0795, 0.1616, 0.136], ["H", "18f", 0.0919, 0.8759, 0.3504], ["C", "18f", 0.0715, 0.1923, 0.2585], ["P", "18f", 0.0601, 0.4536, 0.8379], ["O", "18f", 0.0169, 0.7641, 0.9489], ["O", "18f", 0.0137, 0.4056, 0.0149], ["O", "18f", 0.0101, 0.4723, 0.6994]], "relaxed_in": "r²SCAN+rVV10", "starting_structure": "a calculated one from the Materials Project"}, "values": {"electron_mass_mₑ": 1.5, "electron_masses_by_direction_mₑ": {"in the ab plane": 1.4, "along c": 1.9}, "electron_density_of_states_mass_mₑ": 2.1, "effective_density_of_conduction_states_at_300_K_per_cm3": 7.9e+19, "conduction_bottom_at": "near k = (1, 0, 0.14)", "distance_to_the_next_conduction_band_eV": 0.36, "hole_mass_mₑ": 2.2, "hole_masses_by_direction_mₑ": {"in the ab plane": 3.5, "along c": 1.2}, "hole_density_of_states_mass_mₑ": 2.1, "effective_density_of_valence_states_at_300_K_per_cm3": 7.8e+19, "valence_top_at": "zone-boundary point k = (0, 1, 0.5)", "distance_to_the_next_valence_band_eV": 0.06}, "ground_state": {"method": "r²SCAN+rVV10", "program": "dft", "energy_above_hull_meV_per_atom": 22, "magnetic_order": "none"}, "notes_on_the_results": {"notes": ["The remaining notes are on the crystal's structure and ground state.", "The ground state's band edges weren't searched for again with spin–orbit coupling, so its gap with that may be too wide."]}, "run_times": {"this_property": ["r²SCAN+rVV10 single point with band energies, 6 runs (54 atoms, 16 k-points): from 10 s (bands at 1 k-point) to 91 s (bands at 320 k-points) on 16 vCPUs (AMD EPYC), summing to 5.0 min.", "BoltzTraP2, band interpolation and Boltzmann transport (54 atoms, 9 bands, 378 irreducible k-points): 4 s on 4 vCPUs (AMD EPYC).", "Together these used 81 vCPU-minutes."]}}